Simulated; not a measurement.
{"formula": "SiAsS", "space_group": "P-1", "property": "quasiparticle band gap", "method": {"name": "G₀W₀ from r²SCAN, without phonons or spin–orbit coupling, but for the values that name the coupling", "program": "dft", "known_error": "In our tests on 44 semiconductors without heavy atoms, none an oxide, G₀W₀ from r²SCAN missed the measured band gap by 0.15 eV on average, and was more often too wide."}, "notes": ["For the gap with spin–orbit coupling, each band edge is moved as the coupling moves it in r²SCAN.", "The DFT code gives the quasiparticle levels, and our own scripts extrapolate them in plane waves and k-points and interpolate them onto a denser mesh of k-points.", "Coordinates of k are in the reciprocal axes of the conventional cell."], "caution": "Some of these results are doubtful; see the notes after them.", "structure": {"cell": {"a": 4.395, "b": 5.847, "c": 6.075, "alpha": 66.33, "beta": 78.28, "gamma": 89.91}, "sites": [["Si", "2i", 0.0006, 0.2602, 0.4987], ["As", "2i", 0.4016, 0.0789, 0.3075], ["S", "2i", 0.1311, 0.3933, 0.7529]], "relaxed_in": "r²SCAN+rVV10", "starting_structure": "a calculated one from the Alexandria database"}, "values": {"band_gap_eV": 2.32, "gap_type": "indirect", "valence_top_at": "zone-boundary point k = (0.5, 0, 0.5)", "conduction_bottom_at": "near k = (0.17, 0, 0.33)", "least_direct_gap_eV": 2.88, "least_direct_gap_at": "near k = (0.24, −0.02, 0.39)", "numerical_error_eV": 0.06, "quasiparticle_weight_at_valence_top": 0.78, "quasiparticle_weight_at_conduction_bottom": 0.79, "gap_between_the_same_states_in_r²SCAN_eV": 1.52, "gap_between_the_same_states_with_bare_exchange_eV": 6.9, "band_gap_with_spin_orbit_eV": 2.32, "least_direct_gap_with_spin_orbit_eV": 2.88}, "ground_state": {"method": "r²SCAN+rVV10", "program": "dft", "energy_above_hull_meV_per_atom": 67, "band_gap_eV": 1.48, "magnetic_order": "none"}, "notes_on_the_results": {"notes": ["Those differ slightly, which adds to the error of any difference between the runs, and can by itself fail a check.", "G₀W₀ starts from r²SCAN without rVV10, whose gap on this structure is 1.51 eV.", "On 112 k-points, with the screening and the empty bands cut off at 100 eV, G₀W₀'s gap is an unconverged 2.22 eV. Extrapolating the mesh, from 64 and 112 points, changes that by −0.01 eV. Extrapolating the basis, by runs with harder PAW files and cutoffs of up to 260 eV on a coarser mesh, and by a remainder that is fitted to higher cutoffs in small cells, changes it by +0.11 eV. An edge lies between the mesh's points, where the correction is interpolated. The numerical error is about ±0.06 eV, mostly from the basis.", "Spin–orbit coupling changes r²SCAN's gap by under 0.02 eV."]}, "run_times": {"this_property": ["G₀W₀@r²SCAN quasiparticle energies with their ground state, 2 runs (6 atoms, 342 bands, 100 eV screening cutoff): 24 s (4×4×4 k-mesh) and 31 s (112 k-points) on 16 vCPUs (Intel Xeon).", "G₀W₀@r²SCAN quasiparticle energies with their ground state (6 atoms, 2×2×2 k-mesh, 342 bands, 100 eV screening cutoff): 14 s on 4 vCPUs (Intel Xeon).", "G₀W₀@r²SCAN quasiparticle energies with their ground state, 2 runs (6 atoms, 2×2×2 k-mesh): 97 s (366 bands, 105 eV screening cutoff) and 5.6 min (696 bands, 165 eV screening cutoff) on 4 vCPUs (Intel Xeon).", "G₀W₀@r²SCAN quasiparticle energies with their ground state (6 atoms, 2×2×2 k-mesh, 1,353 bands, 260 eV screening cutoff): 5.9 min on 16 vCPUs (Intel Xeon).", "r²SCAN+rVV10 single point with band energies, 2 runs (6 atoms, 80 k-points): 12 s (bands at 4 k-points) and 17 s (bands at 76 k-points) on 4 vCPUs (Intel Xeon).", "r²SCAN single point, 2 runs (6 atoms): 6 s (80 k-points) and 15 s (300 k-points) on 4 vCPUs (Intel Xeon).", "r²SCAN single point with band energies (6 atoms, 80 k-points, bands at 246 k-points): 7 s on 16 vCPUs (AMD EPYC).", "r²SCAN single point with band energies, 2 runs (6 atoms, 80 k-points): 7 s (bands at 38 k-points) and 10 s (bands at 15 k-points) on 4 vCPUs.", "r²SCAN+SOC single point with band energies (6 atoms, 80 k-points, with a search for the band edges over many further k-points): 14 s on 16 vCPUs (Intel Xeon).", "r²SCAN single point with band energies (6 atoms, 80 k-points, bands at 4 k-points): 12 s on 4 vCPUs (Intel Xeon).", "Together these used 2.5 vCPU-hours."]}}